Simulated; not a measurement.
{"formula": "ZrRh3", "space_group": "Pm-3m", "property": "the elastic constants, and the bulk, shear and Young's moduli", "method": {"name": "small strains, starting from the crystal as relaxed in vdW-DF2", "program": "VASP 6.6.1", "run_in": "vdW-DF2", "as_run": ["VASP strained the relaxed crystal, in vdW-DF2."], "in_general": "The cell is strained slightly along each independent direction, its atoms are relaxed, and the elastic constants are read from the stresses, in the ground state's own method and magnetic order. The moduli are Hill's means for a dense polycrystal at 0 K. They say how a perfect crystal gives at first, and nothing of when it yields or breaks. Our DFT code, VASP or ABINIT gives the forces and stresses, and our own scripts fit the constants to them. Outside our DFT code they also relax the atoms, and they correct VASP's stress for its cutoff."}, "notes": ["VASP strained the relaxed crystal, in vdW-DF2."], "values": {"bulk_modulus_in_GPa": 172, "shear_modulus_in_GPa": 87, "Young's_modulus_in_GPa": 224}, "structure": {"cell": {"a": 4.062}, "sites": [["Zr", "1a", 0, 0, 0], ["Rh", "3c", 0, 0.5, 0.5]], "relaxed_in": "vdW-DF2", "starting_structure": "a measured one from the Crystallography Open Database"}, "notes_on_the_results": {"notes": ["Elastic constants in GPa (atoms relaxed under strains of about 2%): C₁₁ = 256, C₁₂ = 130, C₄₄ = 109.", "A polycrystal, by Hill's mean: bulk modulus 172 GPa, shear modulus 87.1 GPa, Young's modulus 224 GPa, Poisson's ratio 0.28."]}, "run_times": {"this_calculation": ["The learned potential PET-OMat, finite-difference Hessian to precondition DFT's relaxation, 2 runs (4 atoms): 1 s each on 4 vCPUs (Intel Xeon).", "VASP, vdW-DF2 relaxation in a fixed cell for the elastic constants, 2 runs (4 atoms, 18×18×18 k-mesh, 1 step): 3.6 to 7.5 min each on 16 vCPUs (AMD EPYC).", "Together these used 3.0 vCPU-hours."]}}